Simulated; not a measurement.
{"title": "AlCH₃(g) + H* → AlH(CH₃)*, at a surface N atom on H-covered InN(000-1)", "sort": "insertion in a surface bond", "process": "epitaxy on InN from the vapour, or its doping, pretreatment or contamination", "equation": "AlCH₃(g) + H* → AlH(CH₃)*", "surface": "H-covered InN(000-1): the face that ends in N. Three top atoms in four bear H. The site is a surface N atom. In the equation, * marks a group on the surface.", "molecules": ["monomethylaluminium"], "series": [{"series": "insertion in a surface bond, as the crystal changes (reaction: AlCH₃(g) + H* → AlH(CH₃)*; face: (000-1); cover of the other sites: H)", "what_changes": "the crystal", "here": "InN, at a surface N atom, with one top atom in four uncovered"}, {"series": "insertion in a surface bond, as the reaction changes (crystal: InN; face: (000-1); cover of the other sites: H; at a surface N atom, with one top atom in four uncovered)", "what_changes": "the reaction", "here": "AlCH₃(g) + H* → AlH(CH₃)*"}, {"series": "insertion in a surface bond, as the face changes (reaction: AlCH₃(g) + H* → AlH(CH₃)*; crystal: InN; cover of the other sites: H)", "what_changes": "the face", "here": "(000-1), at a surface N atom, with one top atom in four uncovered"}], "method": {"slab": "The slab has 8 atomic layers, and was built at the bulk's r²SCAN+rVV10 lattice constants. Its lowest two layers are held, as is the underside's ending of H on three dangling bonds in four and NH₃ on the fourth. The top's reconstruction and cover were chosen, and weren't tested against others. For this record DFT relaxed all but the 45 held atoms of the slab's 126 (In₄₈N₅₁H₂₇), in a periodic cell of 12.25 by 12.25 Å at 120° (1.30 nm²) that is 27.5 Å high.", "dft": "Plane-wave PAW DFT in our DFT code, with a cutoff of 510 eV (around which the plane waves fade out), a 2×2 mesh of k-points shifted from Γ by 0.5 and 0.5 of a step, Gaussian smearing of 0.02 eV and a dipole correction. Each gas is one molecule in a box, at the same cutoff. Structures were converged on r²SCAN+rVV10's own forces, to 0.03 eV/Å unless a doubt says otherwise, by our optimiser, in which a learned potential only chooses the next point. Each energy is then a single point with a search for lower electronic states, magnetic ones included. The values in HSE06-D3(BJ), rev-vdW-DF2 and RPBE are such single points on r²SCAN+rVV10's structures, and not those methods' own minima or saddles. RPBE has no dispersion term, so can put a state that dispersion binds, as it does a large adsorbed molecule, far too high.", "search": "Paths were searched with the potential PET-MAD (PET-MAD-S 1.6, learned from r²SCAN without spin), with D3(BJ) added. From 1 choice of reacting atoms it relaxed 465 poses with the bonds half made, tried to climb from 60 of them to saddles, and drove the bonds from 30 other starts, and found 11 paths, repeats included. 3 of the lowest paths were then tried in DFT. The record gives one that runs downhill from the gas if there is one, and otherwise the lowest, preferring those without side reactions. Each saddle has a negative curvature in DFT, and was followed down on both sides. A lower path, or another reaction altogether, may exist. Any barrier between the gas and the path's start wasn't searched for in DFT.", "zero_point_terms": "They are harmonic, from the vibrations of 10 atoms at and around the reacting bonds, with all the others held. Each is for r²SCAN+rVV10's own states, and needn't suit a method whose value is between others.", "warnings": "The optimiser's points go through the program's interface for dynamics, which can warn of a trajectory's energy whenever the search jumps to an unrelated structure. A real change of electronic state at a given structure shows against its single point, and is then listed as a doubt."}, "known_errors": ["This sort of step hasn't been checked against measurements. Where 17 of our saddles' energies from the gas were set against experiments, mostly for small molecules on silicon and metals, r²SCAN+rVV10 was off by 0.38 eV on average (70% of their mean size), and too low in 16. On the same structures the error was 0.30 eV (55%) in rev-vdW-DF2, 0.28 eV (51%) in RPBE.", "In 94 random steps of this kind, a second search with two to four times the tries found a path more than 0.1 eV lower, or one with no barrier, in 6, where barriers averaged 1.0 eV. Six slower ones hadn't ended, and neither search can find a mechanism that wasn't among its routes.", "On our structures, mostly of non-metals, VASP's single points repeated 133 of r²SCAN+rVV10's barriers to 0.008 eV on average (1% of their mean size), and 159 reaction energies to 0.012 eV (1%). A finer k-mesh moved such values by under 0.01 eV on average (under 1%), and by 0.17 eV at most.", "Energies are electronic ones, extrapolated to no smearing, with no zero-point, thermal or entropy terms and no spin–orbit coupling. They hold for this slab and coverage, and the slab's size wasn't varied for this case."], "reacting_bonds": {"site_and_mechanism": "the Al atom enters the N–H bond", "bonds_to_form": ["Al127–N6", "Al127–H125"], "bonds_to_break": ["N6–H125"]}, "outcome": "One saddle was found on the path.", "values": [{"quantity": "barrier", "definition": "The energy of the saddle less that of the path's start.", "eV": {"r²SCAN+rVV10": 1.84, "HSE06-D3(BJ)": 2.02, "rev-vdW-DF2": 1.74, "RPBE": 1.91}, "agreement": "The slab's 3 methods with dispersion span 0.28 eV, or 15% of r²SCAN+rVV10's value.", "zero_point_term_to_add_eV": {"r²SCAN+rVV10": -0.17}}, {"quantity": "saddle's energy from the gas", "definition": "The energy of the saddle less that of the reactants apart. It's negative where the saddle lies below the gas's level.", "eV": {"r²SCAN+rVV10": -0.97, "HSE06-D3(BJ)": -0.68, "rev-vdW-DF2": -0.83, "RPBE": -0.28}, "agreement": "The slab's 3 methods with dispersion agree on the sign, and span 0.29 eV, or 30% of r²SCAN+rVV10's value. RPBE, without dispersion, has the same sign as r²SCAN+rVV10.", "zero_point_term_to_add_eV": {"r²SCAN+rVV10": -0.09}}, {"quantity": "reverse barrier", "definition": "The energy of the saddle less that of the path's end.", "eV": {"r²SCAN+rVV10": 1.98, "HSE06-D3(BJ)": 2.14, "rev-vdW-DF2": 1.72, "RPBE": 1.71}, "agreement": "The slab's 3 methods with dispersion span 0.42 eV, or 21% of r²SCAN+rVV10's value.", "zero_point_term_to_add_eV": {"r²SCAN+rVV10": -0.09}}, {"quantity": "adsorption energy", "definition": "The energy of the path's start less that of the reactants apart. It's negative where the gas binds. The value includes a change of the surface's own, in which N6–In16 and N6–In17 parted. Only places near the reacting sites were searched.", "eV": {"r²SCAN+rVV10": -2.81, "HSE06-D3(BJ)": -2.7, "rev-vdW-DF2": -2.57, "RPBE": -2.19}, "agreement": "The slab's 3 methods with dispersion agree on the sign, and span 0.24 eV, or 9% of r²SCAN+rVV10's value. RPBE, without dispersion, has the same sign as r²SCAN+rVV10.", "zero_point_term_to_add_eV": {"r²SCAN+rVV10": 0.08}}, {"quantity": "reaction energy", "definition": "The energy of the path's end less that of the reactants apart. It's negative where the step releases energy. The product is the minimum in which this path ends, and may not be the lowest.", "eV": {"r²SCAN+rVV10": -2.95, "HSE06-D3(BJ)": -2.81, "rev-vdW-DF2": -2.55, "RPBE": -1.99}, "agreement": "The slab's 3 methods with dispersion agree on the sign, and span 0.40 eV, or 14% of r²SCAN+rVV10's value. RPBE, without dispersion, has the same sign as r²SCAN+rVV10.", "zero_point_term_to_add_eV": {"r²SCAN+rVV10": -0.01}}], "rate_constants": {"about": "log₁₀ of rates in s⁻¹ over one saddle at one site, by harmonic transition-state theory. Each takes its method's energies, and r²SCAN+rVV10's quantum vibrations of the atoms that the zero-point terms cover, with those under 50 cm⁻¹ raised to that. The spread is that of the methods with dispersion. It isn't the whole error, since tunnelling, other paths, anharmonic motion and the other atoms' entropy are left out. None is given where a barrier is too low for the theory, or from a molecule that the method binds by under 3kT. They haven't been checked against measurements, and aren't rates of growth or etching.", "tables": [{"of": "From the path's start over the saddle. The molecule can desorb instead, so this doesn't rank gases by how readily they react.", "rates": [{"celsius": 400, "log10_per_second": {"r²SCAN+rVV10": -0.4, "HSE06-D3(BJ)": -1.8, "rev-vdW-DF2": 0.4, "RPBE": -0.9}, "spread_in_decades": 2.2}, {"celsius": 550, "log10_per_second": {"r²SCAN+rVV10": 1.9, "HSE06-D3(BJ)": 0.8, "rev-vdW-DF2": 2.5, "RPBE": 1.5}, "spread_in_decades": 1.7}, {"celsius": 700, "log10_per_second": {"r²SCAN+rVV10": 3.5, "HSE06-D3(BJ)": 2.6, "rev-vdW-DF2": 4.1, "RPBE": 3.2}, "spread_in_decades": 1.5}]}, {"of": "Backwards from the path's end over the saddle.", "rates": [{"celsius": 400, "log10_per_second": {"r²SCAN+rVV10": -0.5, "HSE06-D3(BJ)": -1.7, "rev-vdW-DF2": 1.4, "RPBE": 1.5}, "spread_in_decades": 3.1}, {"celsius": 550, "log10_per_second": {"r²SCAN+rVV10": 2.2, "HSE06-D3(BJ)": 1.2, "rev-vdW-DF2": 3.7, "RPBE": 3.8}, "spread_in_decades": 2.5}, {"celsius": 700, "log10_per_second": {"r²SCAN+rVV10": 4.0, "HSE06-D3(BJ)": 3.2, "rev-vdW-DF2": 5.3, "RPBE": 5.4}, "spread_in_decades": 2.1}]}]}, "states": {"about": "All of these are r²SCAN+rVV10's, unless a key names another method. An atom's number is its place in the cell, and a bonded neighbour is any atom within about 1.3 times the sum of the covalent radii, which at a saddle can be a mere contact. Energies count from the surface before the step, with any arriving gas far away. An imaginary wavenumber is from DFT's curvature along a direction that the optimiser's model gave, so its size is a lower limit. Stiff vibrations are the harmonic ones above 1300 cm⁻¹, of the atoms around the reacting bonds alone. A slab's gap and edges are those of the whole thin slab at its k-points, surface states and underside included, so they aren't the material's own. Those points omit Γ, so they can overstate even the slab's gap, and serve only to compare states. Where a molecule has no bound empty level, its LUMO is a state of its box. The dipole is the whole cell's, and is positive where its positive end is on top.", "in_order": [{"state": "the surface before the step", "is": "a minimum", "lengths_Å": {"N6–H125": 1.02}, "stiff_vibrations_per_cm": [3434], "bonded_neighbours_Å": {"N6": "H125 1.02, In17 2.16, In16 2.17, In20 2.17", "H125": "N6 1.02"}, "bader_charges_e": {"N6": -1.41, "H125": 0.34}, "gap_eV": {"r²SCAN+rVV10": 1.37, "HSE06-D3(BJ)": 1.98}, "band_edges_from_the_vacuum_eV": {"r²SCAN+rVV10": {"highest_filled": -4.44, "lowest_empty": -3.08}, "HSE06-D3(BJ)": {"highest_filled": -4.82, "lowest_empty": -2.84}}, "dipole_e_Å": 0.2}, {"state": "the arriving gas", "is": "a molecule of AlCH₃", "stiff_vibrations_per_cm": [1417, 1418, 2980, 3055, 3055], "bonded_neighbours_Å": {"Al127": "C128 1.98"}, "bader_charges_e": {"Al127": 0.81}, "homo_lumo_gap_eV": {"r²SCAN+rVV10": 2.89, "HSE06-D3(BJ)": 3.46}}, {"state": "the path's start", "is": "a minimum", "energy_eV": -2.81, "lengths_Å": {"Al127–N6": 1.75, "Al127–H125": 2.61, "N6–H125": 1.01}, "stiff_vibrations_per_cm": [1443, 1446, 3015, 3079, 3092, 3600], "bonded_neighbours_Å": {"N6": "H125 1.01, Al127 1.75, In20 2.18", "H125": "N6 1.01", "Al127": "N6 1.75, N10 1.83, C128 1.95"}, "bader_charges_e": {"N6": -1.76, "H125": 0.36, "Al127": 2.39, "sum over the atoms from the gas": 1.61}, "gap_eV": {"r²SCAN+rVV10": 1.18, "HSE06-D3(BJ)": 1.64}, "dipole_e_Å": 0.11, "other_bonds_since_the_reactants": "N10–Al127 formed, and N6–In16 and N6–In17 parted"}, {"state": "the saddle", "is": "a saddle", "energy_eV": -0.97, "lengths_Å": {"Al127–N6": 1.98, "Al127–H125": 1.76, "N6–H125": 1.44}, "angles_deg": {"H125–N6–Al127": 60, "N6–H125–Al127": 76}, "imaginary_wavenumber_per_cm": 1308, "stiff_vibrations_per_cm": [1390, 1437, 1450, 2997, 3064, 3076], "bonded_neighbours_Å": {"N6": "Al127 1.98, In20 2.21, In16 2.36, In17 2.36", "H125": "Al127 1.76", "Al127": "H125 1.76, N10 1.87, N6 1.98, C128 1.96"}, "bader_charges_e": {"N6": -1.49, "H125": -0.32, "Al127": 2.32, "sum over the atoms from the gas": 1.53}, "gap_eV": {"r²SCAN+rVV10": 0.57, "HSE06-D3(BJ)": 0.8}, "dipole_e_Å": 0.01, "other_bonds_since_the_reactants": "N10–Al127 formed"}, {"state": "the path's end", "is": "a minimum", "energy_eV": -2.95, "lengths_Å": {"Al127–N6": 1.99, "Al127–H125": 1.62, "N6–H125": 2.91}, "stiff_vibrations_per_cm": [1451, 1462, 1742, 2986, 3047, 3058], "bonded_neighbours_Å": {"N6": "Al127 1.99, In17 2.15, In20 2.17, In16 2.21", "H125": "Al127 1.62", "Al127": "H125 1.62, C128 1.98, N6 1.99, N10 2.00"}, "bader_charges_e": {"N6": -1.73, "H125": -0.77, "Al127": 2.4, "sum over the atoms from the gas": 1.61}, "gap_eV": {"r²SCAN+rVV10": 1.29, "HSE06-D3(BJ)": 1.95}, "dipole_e_Å": -0.27, "other_bonds_since_the_reactants": "N10–Al127 formed"}]}, "structures": {"about": "Positions in Å of the reacting groups and the atoms that hold them, with the vacuum along +z. The slab is periodic in its plane, so two bonded atoms may be printed a cell apart. The minima and saddles are r²SCAN+rVV10's.", "the path's start": "N6 4.44 4.91 19.23; N10 4.06 7.16 17.71; In16 4.91 1.85 17.01; In17 2.32 3.47 17.01; In20 5.06 5.19 17.16; H125 4.57 4.06 19.76; Al127 3.97 6.58 19.45; C128 3.36 7.67 20.96; H129 2.83 8.57 20.63; H130 2.70 7.11 21.62; H131 4.21 8.01 21.57", "the saddle": "N6 4.23 3.87 18.14; N10 4.09 6.87 17.80; In16 4.97 1.85 17.17; In17 2.17 3.49 17.03; In20 5.24 5.28 16.76; H125 5.02 4.26 19.27; Al127 3.83 5.55 19.10; C128 2.54 5.77 20.56; H129 1.82 6.57 20.37; H130 1.98 4.85 20.75; H131 3.05 6.02 21.50", "the path's end": "N6 4.09 3.80 17.81; N10 4.09 6.80 17.79; In16 4.99 1.88 17.21; In17 2.11 3.56 17.02; In20 5.20 5.27 16.68; H125 5.49 5.32 19.85; Al127 4.04 5.30 19.12; C128 2.53 5.32 20.41; H129 1.90 6.21 20.35; H130 1.87 4.45 20.34; H131 2.95 5.30 21.42"}, "run_times": ["relaxations with the learned potential PET-MAD and D3(BJ) (126 atoms): 24 s on 8 vCPUs (Intel Xeon).", "search for the step's paths with the learned potential PET-MAD and D3(BJ), 2 runs (131 atoms): 8,289 to 8,849 s each on 16 vCPUs (AMD EPYC).", "r²SCAN+rVV10 relaxation in our DFT code, with the learned potential PET-MAD choosing the steps, 6 runs (126 to 131 atoms): 90 to 294 s each on 16 vCPUs (AMD EPYC, Intel Xeon, Intel Xeon 6975P-C).", "r²SCAN+rVV10 single point in our DFT code, with a search for lower electronic states, 9 runs (126 to 131 atoms): 166 to 484 s each on 16 vCPUs (AMD EPYC, AMD EPYC 9755, Intel Xeon, Intel Xeon 6975P-C).", "r²SCAN+rVV10 relaxation of a molecule in our DFT code, with the learned potential PET-MAD choosing the steps (5 atoms): 15 s on 8 vCPUs (AMD EPYC).", "r²SCAN+rVV10 single point of a molecule in our DFT code, with a search for lower electronic states (5 atoms): 24 s on 8 vCPUs (AMD EPYC).", "r²SCAN+rVV10 search for saddles and their ends in our DFT code, with the learned potential PET-MAD choosing the steps, 2 runs (131 atoms): 2,637 to 6,318 s each on 16 vCPUs (AMD EPYC, Intel Xeon).", "search for the lowest product with the learned potential PET-MAD and D3(BJ) (131 atoms): 612 s on 16 vCPUs (AMD EPYC).", "rev-vdW-DF2 single point of a molecule in our DFT code, with a search for lower electronic states (5 atoms): 20 s on 8 vCPUs (Intel Xeon).", "RPBE single point of a molecule in our DFT code, with a search for lower electronic states (5 atoms): 14 s on 8 vCPUs (Intel Xeon).", "HSE06-D3(BJ) single point of a molecule in our DFT code, with a search for lower electronic states (5 atoms): 15 s on 8 vCPUs (Intel Xeon).", "ωB97M-V single point of a molecule in our DFT code, with a search for lower electronic states (5 atoms): 54 s on 8 vCPUs (Intel Xeon).", "rev-vdW-DF2 single point in our DFT code, with a search for lower electronic states, 4 runs (126 to 131 atoms): 90 to 615 s each on 16 vCPUs (AMD EPYC, Intel Xeon).", "RPBE single point in our DFT code, with a search for lower electronic states, 4 runs (126 to 131 atoms): 89 to 197 s each on 16 vCPUs (AMD EPYC, Intel Xeon).", "HSE06-D3(BJ) single point in our DFT code, with a search for lower electronic states, 4 runs (126 to 131 atoms): 24 to 34 s each on one H100.", "ωB97M-V single point in our DFT code, with a search for lower electronic states, 2 runs (126 to 131 atoms): 75 to 78 s each on one H100.", "r²SCAN+rVV10 force constants by finite differences in our DFT code, 7 runs (126 to 131 atoms): 991 to 2,850 s each on 16 vCPUs (AMD EPYC, Intel Xeon).", "r²SCAN+rVV10 force constants by finite differences in our DFT code (5 atoms): 87 s on 8 vCPUs (Intel Xeon).", "rev-vdW-DF2 single points on 3 structures in our DFT code, with a search for lower electronic states (131 atoms): 1,204 s on 16 vCPUs (Intel Xeon Platinum 8488C).", "RPBE single points on 3 structures in our DFT code, with a search for lower electronic states (131 atoms): 508 s on 16 vCPUs (Intel Xeon 6975P-C).", "HSE06-D3(BJ) single points on 3 structures in our DFT code, with a search for lower electronic states (131 atoms): 85 s on one H100."]}